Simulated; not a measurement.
{"formula": "NiSnSe4", "space_group": "C2/m", "property": "one free layer's structure and bands, and the energy to peel it off the crystal", "method": {"name": "r²SCAN+rVV10, with HSE06 for the gap that is marked so", "program": "dft", "known_error": "In our tests its exfoliation energies lay within the wide scatter of measurements for three crystals and 35% under the one measurement for a fourth, the gaps of 11 monolayers were on average a fifth narrower than tunnelling spectra give on a substrate (which itself narrows them), and the ionisation energies of three dichalcogenides were within 0.15 eV of the usual values on a substrate, so that with the narrow gaps their affinities came out 0.4 to 0.6 eV too large, while wide-gap BN's ionisation energy was 1.5 eV too small. Those tests were all without HSE06."}, "notes": ["X lies along the layer's a, and Y along its b.", "The layer's other figures leave out spin–orbit coupling.", "The shortest contact between the crystal's layers is Se–Se.", "The layer was relaxed with about 14 Å of vacuum between its images, keeping its symmetry, and wasn't tested for distortions or unstable vibrations. Its cell is converged to about 0.3% by its stress, with any steps made between relaxations in fixed cells.", "The space group and the ground state are the bulk crystal's, as are the sizes of the errors in the later notes, though their warnings about the method hold for the layer too."], "caution": "Some of these results are doubtful; see the notes after them.", "values": {"exfoliation_energy_meV_per_Å2": 26.6, "exfoliation_energy_meV_per_atom": 104, "layer_band_gap_eV": 0.29, "layer_gap_is_direct": true, "layer_valence_top_at": "Y", "layer_conduction_bottom_at": "Y", "layer_band_gap_hse06_eV": 0.68, "layer_band_gap_with_spin_orbit_eV": 0.28, "layer_ionisation_energy_eV": 5.69, "layer_electron_affinity_eV": 5.4, "layer_magnetic_order": "none", "layer_thickness_between_outermost_nuclei_Å": 2.99, "layer_strain_when_freed_percent": {"least": -1.0, "greatest": -0.6}, "layer_spacing_in_the_crystal_Å": 5.6, "shortest_contact_between_layers_Å": 3.48}, "structure": {"free_layer": {"layer_group_in_its_standard_setting": "p2/m11", "cell": {"a": 3.668, "b": 6.333, "gamma": 90.0}, "columns": ["element", "x", "y", "height_Å"], "atoms": [["Ni", 0.0, 0.0, 0.0], ["Sn", 0.5, 0.5, 0.0], ["Se", 0.0, 0.6954, -1.494], ["Se", 0.5, 0.1357, -1.339], ["Se", 0.5, 0.8643, 1.339], ["Se", 0.0, 0.3046, 1.494]], "relaxed_in": "r²SCAN+rVV10"}, "bulk_crystal": {"cell": {"a": 11.377, "b": 3.705, "c": 6.372, "beta": 100.37}, "sites": [["Ni", "2a", 0, 0, 0], ["Sn", "2d", 0, 0.5, 0.5], ["Se", "4i", 0.1325, 0, 0.3454], ["Se", "4i", 0.3818, 0, 0.0979]], "relaxed_in": "r²SCAN+rVV10", "starting_structure": "a calculated one from the Open Quantum Materials Database"}}, "ground_state": {"method": "r²SCAN+rVV10", "program": "dft", "energy_above_hull_meV_per_atom": 62, "magnetic_order": "none"}, "notes_on_the_results": {"notes": ["Where the edges lie is less sure than the gap, since other valleys may come close.", "In HSE06, by the DFT code, at the same positions and without spin–orbit coupling, the layer's gap is 0.68 eV, direct or nearly so. The crystal's gap in HSE06 is zero.", "In the DFT code's r²SCAN+rVV10, the layer's gap is 0.28 eV with spin–orbit coupling and 0.29 eV without. The gaps alone don't show whether it has inverted the bands.", "The remaining notes are on the crystal's structure and ground state.", "The crystal's relaxation began in space group P-1 with 6 atoms in the primitive cell, and ended within 0.03 Å of the higher symmetry of space group C2/m."]}, "run_times": {"this_property": ["r²SCAN+rVV10 single point, 10 runs (6 atoms): from 8 s (135 k-points, cell with vacuum) to 54 s (1,620 k-points) on 16 vCPUs, summing to 4.9 min.", "r²SCAN+rVV10 single point, 2 runs (6 atoms): 10 s (30 k-points) and 12 s (45 k-points, cell with vacuum) on 4 vCPUs (AMD EPYC).", "r²SCAN+rVV10 relaxation in a fixed cell, 4 runs (6 atoms, 135 k-points, cell with vacuum): from 9 s (4 steps) to 12 s (5 steps) on 16 vCPUs (AMD EPYC), summing to 41 s.", "r²SCAN+rVV10 single point with band energies, 2 runs (6 atoms, 45 k-points, bands at 116 k-points, cell with vacuum): 7 to 9 s each on 16 vCPUs (AMD EPYC).", "r²SCAN+rVV10 single point with band energies, 4 runs (6 atoms, 45 k-points, cell with vacuum): from 15 s (bands at 20 k-points) to 27 s (bands at 49 k-points) on 4 vCPUs (AMD EPYC), summing to 84 s.", "HSE06 single point with band energies, 4 runs (6 atoms, 70 k-points): from 23 s (bands at 6 k-points) to 28 s (bands at 12 k-points) on 32 vCPUs (AMD EPYC), summing to 1.7 min.", "HSE06 single point with band energies (6 atoms, 128 k-points, bands at 4 k-points): 32 s on 16 vCPUs (AMD EPYC).", "HSE06 single point (6 atoms, 70 k-points): 20 s on 32 vCPUs (AMD EPYC).", "HSE06 single point (6 atoms, 128 k-points): 22 s on 16 vCPUs (AMD EPYC).", "r²SCAN+rVV10+SOC single point with band energies, 2 runs (6 atoms, 30 k-points): 11 s (bands at 14 k-points) and 18 s (with a search for the band edges over many further k-points) on 16 vCPUs (AMD EPYC).", "Together these used 3.1 vCPU-hours."]}}